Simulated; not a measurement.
{"formula": "SrCaAu", "space_group": "Pnma", "property": "orbital make-up of the electronic states", "method": {"name": "r²SCAN, with Löwdin's projections of the states", "program": "our DFT code", "known_error": "In our tests on 61 crystals, our DFT code and VASP agreed within 0.05 eV on a centre and 1 point on a share nine times in ten, but another choice of orbitals often changes a share by 10 to 60% of itself, and typically moves a centre by 0.1 eV, or by 0.3 for an early metal's d and 0.7 for a metal's p."}, "notes": ["Our DFT code projects the states on free atoms' orbitals, made orthogonal by Löwdin's method, and our own script averages over energy, so counts and shares are approximate.", "A shell's centre is the mean energy of the middle 80% of its filled states, over all its element's atoms, and its marks are the means around their 10% and 90% points. Its count includes its share of the bonds, so a formally empty shell has one too.", "Energies are from the Fermi level, and states are counted down to −12 eV. A shell may have gaps between its marks, so its centre is a mean and needn't be a level. Weight in a distant band can pull a mark far out, and the centre too.", "Densities of states are of both spins, and are converged to about 5%, except beside narrow peaks and in dips. Those at the Fermi level are averaged over about 0.1 eV, so beside a steep edge they take in its tail.", "The rest of the states lies in shells that aren't named, such as most elements' outer s, or in no orbital, as between the atoms. Most metals' empty p shells aren't projected on, so their neighbours' counts and shares take in part of that weight.", "The empty d shells of Sr and Ca are projected on for the shares, and not for the counts.", "The d shells of Sr and Ca are wide enough to take in part of the neighbours' states, so their weight at the Fermi level can be too high.", "These states are calculated without spin–orbit coupling, which would split Au 5d."], "values": {"filled_shells": {"Au 5d": {"electrons_per_atom": 9.9, "centre_eV": -4.75, "lower_mark_eV": -4.9, "upper_mark_eV": -4.6}}, "states_at_the_fermi_level_per_eV_per_atom": 0.73, "mean_states_per_eV_per_atom_in_ranges_from_the_fermi_level": {"−1.5 to 0 eV": 0.46, "−0.3 to 0 eV": 0.61, "0 to 0.3 eV": 0.9, "0 to 1.5 eV": 1.04}, "shares_at_the_fermi_level_percent": {"Sr 4d": 32, "Ca 3d": 29, "Au 5d": 2, "the rest": 37}, "states_at_the_fermi_level_per_eV_per_atom_of_its_element": {"Sr 4d": 0.71, "Ca 3d": 0.63, "Au 5d": 0.038}}, "structure": {"cell": {"a": 8.23, "b": 4.744, "c": 9.699}, "sites": [["Sr", "4c", 0.0253, 0.25, 0.1714], ["Ca", "4c", 0.143, 0.25, 0.5655], ["Au", "4c", 0.2701, 0.25, 0.8758]], "relaxed_in": "r²SCAN", "starting_structure": "a guess, made by putting other elements into another crystal's structure, and relaxing or resizing it with learned potentials"}, "ground_state": {"method": "r²SCAN", "program": "our DFT code", "energy_above_hull_meV_per_atom": 8, "magnetic_order": "none"}, "notes_on_the_results": {"notes": ["Within 1.5 eV of the Fermi level the density of states, per eV and atom and averaged over about 0.1 eV, is highest (1.47) at +1.35 eV. Within 1.5 eV of the Fermi level it is lowest (0.29) at −0.75 eV.", "The remaining notes are on the crystal's structure and ground state.", "The crystal lies 8 meV per atom above another structure of this formula, one from Alexandria in space group Pbca."]}, "run_times": {"this_property": ["Our DFT code, r²SCAN single point with density of states, 2 runs (12 atoms, 160 k-points, 784-point k-mesh for the density of states): 41 to 44 s each on 16 vCPUs (AMD EPYC).", "Of these, the runs added for the analysis of the shells (methods run: r²SCAN) used 12 vCPU-minutes.", "Of these, the runs added for the analysis of the Fermi level (methods run: r²SCAN) used 11 vCPU-minutes.", "A calculation may also rest on runs that weren't added for it."]}}